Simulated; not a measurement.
{"formula": "SrCa(CO3)2", "space_group": "Pmc2_1", "property": "point defect", "of": {"defect": "Li on Sr's site"}, "method": {"name": "r²SCAN supercell at one k-point, searched from several starting structures in PBEsol, corrected for its size, and set against HSE06's band edges", "program": "VASP 6.6.1, with our DFT code for the band edges and the permittivity, and pydefect 0.10.1 for the correction", "known_error": "Twenty-four acceptors' levels were 0.26 eV from measured ones on average, and mostly too deep, and localised holes were up to 0.8 eV too deep; formation energies were 0.5 eV off for Schottky and Frenkel pairs, nearly all in halides, and a like calculation of neutral oxygen vacancies was 0.8 eV off."}, "notes": ["Charges from +1 to −1 were calculated, in a supercell of 80 atoms whose images lie 10.5 Å apart. There, at one mean-value k-point, away from Γ, VASP relaxed ten defect structures with PBEsol, and then, with r²SCAN, the best at each charge that the defect held. A relaxation stops, often at its first step in the second functional, once it is predicted to gain under 4 meV more in the first or 8 meV in the second, and that gain is counted. One that runs out of steps may have up to 50 meV left. The size correction (after Kumagai and Oba) uses a static permittivity of 6.3 to 9.4 by axis.", "The remaining notes are on the crystal's structure and ground state.", "The gap in r²SCAN is typically 20 to 30% too narrow, by our tests."], "caution": "Some of these results are doubtful; see the notes after them.", "structure": {"cell": {"a": 5.246, "b": 6.393, "c": 7.343}, "sites": [["Sr", "2a", 0, 0.1115, 0], ["Ca", "2b", 0.5, 0.4823, 0.2947], ["C", "2a", 0, 0.4139, 0.5835], ["C", "2b", 0.5, 0.0383, 0.3222], ["O", "2a", 0, 0.2436, 0.6702], ["O", "2b", 0.5, 0.1504, 0.881], ["O", "4c", 0.211, 0.4923, 0.041], ["O", "4c", 0.2884, 0.1372, 0.2967]], "relaxed_in": "r²SCAN", "starting_structure": "a calculated one from the Materials Project"}, "values": {"host_band_gap_eV": 6.79, "stable_charges": [0, -1], "further_charges_may_be_stable": true, "transition_levels": [{"charges": "0/-1", "above_valence_band_eV": 1.9, "below_conduction_band_eV": 4.89, "kind": "hole localised at the defect"}], "formation_energy_with_fermi_level_at_valence_band_top_eV": {"0": 1.45, "-1": 3.35}, "formation_energy_with_fermi_level_in_mid_gap_eV": -0.04, "growth_for_these_energies": {"favours_the_defect": "most", "chemical_potentials_from_elements_at_0_K_eV": {"Li": -3.47, "Sr": -7.12}, "in_equilibrium_with": ["O₂ gas at 1000 K and 1 bar", "solid SrCO₃ from the Materials Project", "solid CO₂ from the Materials Project", "solid Li₂CO₃ from the Materials Project"]}, "unpaired_electrons": {"0": 1, "-1": 0}, "capture_of_a_carrier": {"charge_before": 0, "captures": "electron", "zero_phonon_line_eV": 4.89, "relaxation_energy_eV": 1.45, "mean_phonon_energy_meV": 78, "huang_rhys_factor": null, "classical_barrier_to_nonradiative_capture_eV": 2.04, "emission_peak_if_radiative_eV": 3.44, "emission_width_at_300_K_eV": 0.83}}, "ground_state": {"method": "r²SCAN", "program": "our DFT code", "energy_above_hull_meV_per_atom": 3, "magnetic_order": "none"}, "notes_on_the_results": {"notes": ["Aligned by the mean electrostatic potential, HSE06's valence-band top lies 0.88 eV below r²SCAN's, and its conduction-band bottom 0.43 eV above r²SCAN's, whose gap is 5.48 eV with the supercell's settings. Unless it is said below, a deep level stays put while those edges move, so its depth changes by that edge's shift.", "At the level (0/−1) the hole is localised on and around one O (one with 1 C, 1 Ca, 1 Li and 1 Sr neighbours). Its energy is taken from the orbital that it empties, in the distorted cell with that orbital filled, since r²SCAN would spread it out, and moves with the valence-band top from r²SCAN to HSE06. It isn't known whether the defect can turn positive, since no starting structure put a second hole into the first one's distortion.", "At a charge of −1, it has 4 O at 1.95 to 2.21 Å and 2 C at 2.47 to 2.96 Å, where Sr had 10 O at 2.56 to 2.78 Å and 3 C at 3.09 Å (of which 1 C is now 3.58 Å away and 6 O are now 3.03 to 3.80 Å away), and lies 1.0 Å off the site. At a charge of 0 the defect has the localised hole. 56% of its orbital is on one O, with 41% in all on two more O nearby. The first O's bond to C, of 1.29 Å, hardly changes, its bond to Li, of 2.21 Å, lengthens by 0.56 Å, its bond to Ca, of 2.51 Å, lengthens by 0.63 Å, and its bond to Sr, of 2.63 Å, lengthens by 0.11 Å. The O moves 0.33 Å relative to those neighbours.", "These energies put the crystal 3 meV per atom above its competing phases of other formulas, which is within the functional's error, so it is taken as level with them, which narrows the chemical potentials' range or fixes them.", "At a charge of 0 the defect can capture an electron from the conduction-band bottom, which frees 4.89 eV. The atoms then move, by 7.8 amu^½ Å in mass-weighted distance, and give 1.45 eV to phonons, so the emission peaks at 3.44 eV. Of that relaxation, 0.48 eV is the correction for the cell's size, mostly for the ions' polarisation beyond it. The motion and its forces are only those within the cell. By the forces that set off that motion, the phonons' mean energy is 78 meV, and so the Huang–Rhys factor is 19. That makes the band 0.79 eV wide at half its height in the cold, and 0.83 eV at 300 K. The two states' parabolas cross 2.0 eV up, which is the classical barrier to capture without light. Any error in HSE06's gap passes into these energies. Stiff modes rule the phonons' mean energy, and far softer ones the atoms' motion, so that Huang–Rhys factor can't be trusted. The electron is taken from its band's edge, though by this method it first traps itself in this crystal, by 1.77 eV, which would lower the zero-phonon line by as much. In our tests in GaN, this method's emission peaks were 0.15 to 0.9 eV too low.", "By this method a hole also traps itself in the perfect crystal, by 0.97 eV, so no more than the rest of its depth binds it to the defect.", "O₂ is taken as no richer than at 1000 K and 1 bar, and all else is at 0 K. With the Fermi level less than 3.44 eV below the conduction-band bottom its energy is below zero, so it would form until it had pushed the Fermi level back.", "Only the nearest neighbours are listed, so longer bonds may be left out. HSE06 often makes so wide a gap too narrow, by a few tenths of an eV or, in the widest, by over 2 eV, so levels may lie further from one edge or both than is given, and one just inside the true gap may be missed. The edges' error also passes into the formation energies of charged states, and of those with a shallow or localised carrier."]}, "run_times": {"this_property": ["Our DFT code, r²SCAN single point (20 atoms, 54 k-points): 20 s on 4 vCPUs (AMD EPYC).", "Our DFT code, HSE06 single point with band energies (20 atoms, 24 k-points, bands at 2 k-points): 55 s on 16 vCPUs (AMD EPYC).", "Our DFT code, r²SCAN single point with band energies (20 atoms, 72 k-points, bands at 4 k-points): 20 s on 4 vCPUs (AMD EPYC).", "Our DFT code, r²SCAN DFPT Γ-point phonons, permittivity and Born charges with their ground state (20 atoms, 54 k-points, further k-points of its own for the field's response): 51 s on 16 vCPUs (AMD EPYC).", "pydefect, finite-size charge corrections, 23 runs: 2 to 4 s each on 4 vCPUs (AMD EPYC), summing to 61 s.", "Its runs, timed or not, include those on the perfect crystal, and any on an element, but not those behind its hull of competing phases."]}}